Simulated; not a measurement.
{"title": "La dissolved in Au", "series": ["Guests in Au, on the host's site", "La in elemental metals, on the host's site"], "method": "Plane-wave PAW DFT in our DFT code, in a neutral periodic cell of the ideal crystal, of fixed size, at 0 K, with no zero-point energy or spin–orbit coupling. The learned potential PET-MAD-S 1.6 proposed starting structures, and gives none of the values. r²SCAN relaxed them with quicker settings: a 2×2×2 k-mesh, a smearing of 0.2 eV, coarser grids, larger cores for a host's late metals, and plane waves that fade out around 390 eV. r²SCAN's energies are single points at those structures, on a 6×6×6 mesh (interpolated from a coarser one) with that cutoff at 450 eV and a search for lower electronic and magnetic states, and are extrapolated from a smearing of 0.1 eV to none. PBEsol, RPBE and optB86b-vdW gave single points on the coarse mesh, with spin only where r²SCAN has moments and with those structures stretched to each one's own lattice, and take r²SCAN's correction for the mesh.", "definitions": "A solution energy is that of putting one guest atom in the crystal, and is positive where that costs energy. The guest comes from double hexagonal close-packed La. A removed host atom joins the host. A relaxation volume is by how much the defect would swell a free crystal, from the cell's pressure. The strain energy is roughly what that swelling would take off the solution energy, and hasn't been taken off. A route's highest saddle includes the making of any vacancy, and so is its activation energy in equilibrium, along its easiest direction. Routes and sites that aren't listed aren't compared, and may be lower.", "known_errors": "These solution energies haven't been checked against measurements. In metals, solutes' activation energies by vacancies were on average 6% off the measured ones, and their differences 74%. That misses our mark for the differences. In tests, a final mesh 1.6 times as dense moved 9 solution energies by 0.03 eV on average (0.9% of their size, and 0.06 eV at most). Cells of twice the size moved 15 solution energies by 0.05 eV on average (1.4% of their size, and 0.19 eV at most). VASP in our DFT code's place moved 9 solution energies by 0.01 eV on average (0.3% of their size, and 0.03 eV at most).", "host": {"name": "Au", "structure": "face-centred cubic", "space_group": "Fm-3m (225)", "r²SCAN lattice constants, Å": [4.125, 4.125, 4.125], "r²SCAN bulk modulus, GPa": 154, "supercell": "108 sites, at least 12.37 Å from their images"}, "sites": {"on the Au site": {"solution energy, eV": {"r²SCAN": -1.82, "PBEsol": -1.74, "RPBE": -1.8, "optB86b-vdW": -1.88}, "agreement": "r²SCAN, PBEsol, RPBE and optB86b-vdW put it from -1.88 to -1.74 eV, a spread of 8% of r²SCAN's value.", "in r²SCAN": {"guest's nearest atoms' distances, Å": {"Au": [3.03, 3.03, 3.03, 3.03, 3.03, 3.03, 3.03, 3.03, 3.03, 3.03, 3.03, 3.03]}, "guest's Bader charge, e": 1.64, "guest's Bader volume, Å³": 17.7, "guest's moment, μB": 0.0, "relaxation volume, Å³": 17.2, "those distances in the perfect crystal, Å": {"Au": [2.92, 2.92, 2.92, 2.92, 2.92, 2.92, 2.92, 2.92, 2.92, 2.92, 2.92, 2.92]}, "guest's distance from the site, Å": 0.0, "largest move of a host atom, Å": 0.12, "strain energy of the fixed cell, eV": 0.07, "atoms around the guest (x y z from it, Å)": "Au -2.14 0.00 2.14; Au -2.14 -2.14 0.00; Au 2.14 0.00 2.14; Au 2.14 -2.15 0.00; Au 0.00 2.14 2.14; Au 0.00 -2.14 2.14; Au -2.15 2.14 0.00; Au -2.14 0.00 -2.14; Au 2.14 0.00 -2.14; Au 0.00 2.14 -2.14; Au 2.14 2.14 0.00; Au 0.00 -2.14 -2.14"}}}, "compared": {"each route's highest saddle over the guest on its lowest site, or in a pair with a vacancy where that lies lower, eV": {"by vacancies": {"r²SCAN": 0.41, "PBEsol": 0.76, "RPBE": 0.31, "optB86b-vdW": 0.67}}, "such a pair's depth under the lowest site, with its vacancy paid for and with no clusters, eV": {"on Au sites": {"r²SCAN": -0.03, "PBEsol": -0.27, "RPBE": 0.0, "optB86b-vdW": -0.27}}}, "run_times": ["r²SCAN relaxation of the perfect supercell, in our DFT code (108 atoms): 112 s on 16 vCPUs (AMD EPYC).", "r²SCAN single points at the full cutoff, on the fine mesh with a search for lower electronic states, and on the coarse mesh, in our DFT code, 2 runs (108 atoms): 39 to 41 s each on one H100.", "single points in PBEsol, RPBE, optB86b-vdW, in our DFT code, 2 runs (108 atoms): 12 to 16 s each on one H100.", "relaxations of a reference crystal or molecule in each functional, in our DFT code, 4 runs (1 to 4 atoms): 12 to 47 s each on 8 vCPUs (AMD EPYC, Intel Xeon).", "a search for single sites' forms with the learned potential PET-MAD-S 1.6, which only proposes structures (108 atoms): 84 s on 4 vCPUs (AMD EPYC).", "r²SCAN relaxations of one site, in our DFT code (108 atoms): 131 s on 8 vCPUs (AMD EPYC 9755)."]}